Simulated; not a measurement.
{"formula": "BaZnMnSe3", "space_group": "Cmcm", "property": "magnetocrystalline anisotropy and orbital moments", "method": {"name": "r²SCAN with spin–orbit coupling, in the projected form, by second variation, without the spins' canting", "program": "dft", "known_error": "On insulators with first-row d³ or high-spin d⁵ ions in our tests, it missed the measured anisotropy by up to 0.35 meV per magnetic atom. On eight of those in the DFT code, second variation missed by up to 0.13 meV, which was half of that crystal's measured value, and gave the wrong sign for one with a tiny anisotropy. r²SCAN has no unique form for spins that can tilt. On 60 random magnets with small cells, in the DFT code but with older PAW data and coarser k-meshes, the spin–orbit part in its multicollinear form, which we trust less, differed from the projected form's by a median of 21%, and had the other sign for 6."}, "notes": ["The anisotropy is for 0 K, and includes the dipolar energy. We haven't tested the orbital moments against measurements.", "An element's sites are numbered as they come in the structure.", "The remaining notes are on the crystal's structure and ground state.", "Without a U, the gap in r²SCAN+rVV10 of a compound with moments on an open d shell can be several times too narrow.", "r²SCAN+rVV10 can choose the wrong magnetic order, or give one to a crystal that really has none."], "caution": "Some of these results are doubtful; see the notes after them.", "structure": {"cell": {"a": 4.112, "b": 13.949, "c": 10.289}, "sites": [["Ba", "4c", 0, 0.2488, 0.25], ["Zn", "4c", 0, 0.5322, 0.25], ["Mn", "4a", 0, 0, 0], ["Se", "4c", 0, 0.9322, 0.25], ["Se", "8f", 0, 0.371, 0.5547]], "relaxed_in": "r²SCAN+rVV10", "starting_structure": "a calculated one from the Open Quantum Materials Database"}, "values": {"anisotropy_constant_MJ_per_m3": 0.017, "anisotropy_energy_meV_per_magnetic_atom": 0.015, "easy_axis": "a", "hard_axis": "c", "direction_is_clear_of_the_known_error": false, "orbital_moments_μB": {"spins along a": {"Mn": 0.012}, "spins along b": {"Mn": 0.012}}}, "ground_state": {"method": "r²SCAN+rVV10", "program": "dft", "energy_above_hull_meV_per_atom": 48, "magnetic_order": "antiferromagnetic"}, "notes_on_the_results": {"notes": ["In the calculated order, spins are parallel out to 4.11 Å, and opposed in all of the Mn–Mn pairs at 5.14 Å and in all at 6.59 Å. The real crystal's pattern can be another.", "Spin–orbit coupling is added to the collinear state by second variation. In r²SCAN the spin moments within atomic spheres are Mn ±4.46, Se2 ±0.03 μB. Without spin–orbit coupling, and on a rough k-mesh, the gap is about 1.6 eV.", "The easiest direction comes out as a. Spins along b cost 0.0154 meV per magnetic atom more, and along c, the hardest, 0.0635. The barrier between the first two is K = 0.0168 MJ/m³, to within about 0.0002 from the k-points and their smearing. K is less than semilocal functionals usually miss by in an insulator, so which direction is easier isn't settled.", "In meV per magnetic atom, the energy along b less that along a is made of −0.034 from spin–orbit coupling in second variation and +0.049 from the dipolar fields between the atoms (without a sample's shape). Half the change in each element's spin–orbit energy is Ba −0.002, Zn +0.001, Mn −0.022, Se −0.010. That splits what two elements cause together equally between them, and would add up to the first part if second order were exact.", "Orbital moments are means over a site's atoms, projected on orthogonalised (Löwdin) atomic orbitals, in second variation, and positive where parallel to the atom's spin.", "The dipolar part is summed over the spin density of the run without spin–orbit coupling. It leaves out each atom's field on itself, taking an atom to be all the points that lie nearest to it.", "In its projected form, r²SCAN sees the spin density only along the direction that is being tested, so a tilt of the spins away from that direction has no exchange field. Symmetry lets the spins cant when they lie along some of these directions. The projected form leaves out the energy of that canting, which can exceed the whole anisotropy, and reverse its sign. Second variation in the multicollinear form, which includes canting but can also give an ion a false anisotropy, above all one of spin ½, would make the whole energy along b less that along a +0.0142 meV per magnetic atom, in place of +0.0154.", "The finest k-mesh has 192 points, with a smearing of 0.05 eV. The directions are compared by their free energies at that smearing. The PAW data and the cutoff, of 528 eV, are the defaults of the DFT code."]}, "run_times": {"this_property": ["r²SCAN single point (24 atoms, 24 k-points, spin-polarised): 30 s on 8 vCPUs (Intel Xeon).", "NumPy and SciPy, dipolar sum over the spin density: 18 s on 8 vCPUs (Intel Xeon).", "r²SCAN single point with force-theorem magnetic anisotropy, continued from the converged state, 3 runs (24 atoms, 24 k-points, spin-polarised): from 2.9 min to 10 min (192-point k-mesh for the non-self-consistent bands) on 8 vCPUs (Intel Xeon), summing to 21 min.", "Together these used 2.9 vCPU-hours."]}}